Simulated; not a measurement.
{"formula": "Li6FeO4", "space_group": "P4_2/nmc", "property": "magnetic ground state among collinear orders", "method": {"name": "r²SCAN+U (U = 2.5 eV on Fe)", "program": "dft", "known_error": "On oxides and halides with a U in our tests, it told rightly whether a magnet has a net moment or is an antiferromagnet in 158 of 184, missed measured ordered moments by 0.3 μB on average, and gave an order to 10 of 11 that really have none. Its competing phases and elements may have used any of our builds. Put on one zero, their energies agreed within 0.13 meV per atom in nine of ten, but about one magnetic run in fifty ended in another state."}, "notes": ["The moments are spins alone, and a site's is that within a sphere whose radius is about 0.4 of its atom's shortest bond.", "In our tests on oxides, the gap in r²SCAN with a U missed measured ones by 0.5 eV on average, and was about as often too wide as too narrow."], "caution": "Some of these results are doubtful; see the notes after them.", "values": {"magnetic_order": "ferromagnetic", "kind_of_order_is_decided_in_this_method": false, "net_moment_μB_per_formula_unit": 4.0, "magnetisation_T": 0.47, "site_moments_μB": {"Fe": 3.29, "O": 0.06}, "list_of_orders": [{"order": "spins opposed in all of the Fe–Fe pairs at 4.58 Å, half at 5.19 Å and all at 6.58 Å", "energy_meV_per_magnetic_atom": -0.6}, {"order": "spins opposed in all of the Fe–Fe pairs at 4.58 Å, half at 5.19 Å and half at 6.58 Å", "energy_meV_per_magnetic_atom": -0.5}, {"order": "spins opposed in all of the Fe–Fe pairs at 4.58 Å, half at 5.19 Å and none at 6.58 Å", "energy_meV_per_magnetic_atom": -0.4}, {"order": "parallel spins", "energy_meV_per_magnetic_atom": 0}]}, "structure": {"origin_choice": 2, "cell": {"a": 6.584, "c": 4.585}, "sites": [["Li", "4d", 0.25, 0.25, 0.2003], ["Li", "8f", 0.5353, 0.4647, 0.25], ["Fe", "2a", 0.75, 0.25, 0.75], ["O", "8g", 0.25, 0.0173, 0.4605]], "relaxed_in": "r²SCAN+U (U = 2.5 eV on Fe)", "starting_structure": "a calculated one from the Materials Project"}, "ground_state": {"method": "r²SCAN+U", "program": "dft", "energy_above_hull_meV_per_atom": 37}, "notes_on_the_results": {"notes": ["By their coarse meshes of k-points, the list's energies can be several meV off.", "The lowest orders that were compared lie within 1 meV per magnetic atom of each other, so in this method the crystal would order only below about 10 K, if at all, unless other pairs of spins couple more strongly.", "The lowest calculated mixture of competing phases rests on the fitted energy of Fe, with which that metal's compounds are usually off by 0.1 eV for each of its atoms, and seldom by over 0.3. Alloys and other metal-rich compounds of Fe are left out in r²SCAN+U, and one of them might lower the mixture.", "The magnetic order is undecided, since the lowest states are too close to rank with confidence. One of them has opposed spins and no net moment, and the values are for another.", "No state is clearly lower than this one, of those found from eight collinear starts. The list's distances and energies, per Fe, are from rougher runs with fewer k-points, on the structure relaxed from parallel spins. With the full k-points, and relaxed only where that promised a gain, the best other state lies 0.6 meV per Fe lower. That is so slight that parallel spins are shown by convention. The gap depends on the order: in r²SCAN+U and on the same k-points, another state, with opposed spins and no net moment, has a gap that is 0.26 eV wider. The list leaves out further states, from 0.0 up.", "The electrons with a U may settle in several states, and this is the lowest that a search found in this cell. The orbitals with a U have less symmetry than the starting structure, and the atoms were free to follow. A run that starts from free atoms' orbitals, with high parallel spins, ends instead in another insulating state. That lies 8 meV per atom above the lowest state that a search of the orbitals finds, with both on a starting guess that a learned potential had relaxed and DFT hadn't."]}}